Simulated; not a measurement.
{"formula": "HfTiCN", "space_group": "R3m", "property": "relaxed structure and formation energy", "method": {"name": "r²SCAN", "program": "dft", "known_error": "On compounds other than oxides and halides in our tests, it missed measured formation enthalpies by 0.06 eV per atom and volumes by 1.6% on average. Its competing phases and elements may have used any of our builds. Put on one zero, their energies agreed within 0.13 meV per atom in nine of ten, but about one magnetic run in fifty ended in another state."}, "notes": ["A learned potential took the relaxation's first steps, and DFT finished it. No distortion of lower symmetry was looked for, except any that an order of spins or orbitals brings, so the crystal may be unstable against one.", "The values with spin–orbit coupling rest on a further run, with no atom moved. All the others leave it out.", "The hull is built from a list of measured and predicted phases of these elements, in the same method. Most of those were relaxed by a learned potential and then loosely by DFT, which in a few left the potential's cell as it was.", "In our tests the cohesive energies of 22 transition metals missed by 0.4 eV per atom on average, and a compound carries its elements' errors in proportion.", "The states at the Fermi level are averaged over about 0.1 eV.", "Our list of phases has no other structure of this formula, so none was compared.", "The relaxed crystal is itself among the listed phases, one from the Materials Project."], "values": {"formation_energy_eV_per_atom": -1.489, "energy_above_hull_meV_per_atom": 53, "cohesive_energy_eV_per_atom": 7.35, "band_gap_eV": 0.0, "states_at_fermi_level_per_eV_per_atom": 0.3, "unenhanced_sommerfeld_coefficient_mJ_per_K2_per_mol_of_atoms": 0.71, "density_g_per_cm3": 9.55, "volume_Å3_per_atom": 10.97, "magnetic_order": "none", "formation_energy_with_spin_orbit_eV_per_atom": -1.488, "band_gap_with_spin_orbit_eV": 0.0, "states_at_fermi_level_with_spin_orbit_per_eV_per_atom": 0.3, "dimensions_of_bonding": 3, "is_polar": true, "nearest_neighbours_Å": {"Ti–C": 2.17, "Ti–N": 2.21, "Hf–N": 2.25}, "neighbours": {"Hf": "3 N at 2.25 Å, 3 C at 2.25 Å, 6 Ti (3 at 3.11 and 3 at 3.17 Å) and 6 Hf at 3.15 Å [HfN₃C₃ octahedron]", "Ti": "3 C at 2.17 Å, 3 N at 2.21 Å, 6 Hf (3 at 3.11 and 3 at 3.17 Å) and 6 Ti at 3.15 Å [TiC₃N₃ octahedron]", "C": "3 Ti at 2.17 Å and 3 Hf at 2.25 Å", "N": "3 Ti at 2.21 Å and 3 Hf at 2.25 Å"}, "lowest_mixture_of_other_formulas": [{"formula": "Hf3C2N", "space_group": "Immm", "share_of_atoms": 0.5, "formation_energy_eV_per_atom": -1.428, "structure_is_from": "Alexandria"}, {"formula": "Ti3CN2", "space_group": "Immm", "share_of_atoms": 0.5, "formation_energy_eV_per_atom": -1.657, "structure_is_from": "Alexandria"}], "energy_above_that_mixture_meV_per_atom": 53}, "structure": {"cell": {"a": 3.146, "c": 15.363}, "sites": [["Hf", "3a", 0, 0, 0], ["Ti", "3a", 0, 0, 0.4978], ["C", "3a", 0, 0, 0.7535], ["N", "3a", 0, 0, 0.2466]], "relaxed_in": "r²SCAN", "before_relaxation": {"source": "a calculated one from the Materials Project", "space_group": "R3m", "cell": {"a": 3.156, "c": 15.397}, "sites": [["Hf", "3a", 0, 0, 0], ["Ti", "3a", 0, 0, 0.4981], ["C", "3a", 0, 0, 0.7537], ["N", "3a", 0, 0, 0.247]]}}, "notes_on_the_results": {"notes": ["Through its 3 C and 3 N, Hf shares edges with 6 Hf and 6 Ti, and corners with 6 Ti. Through its 3 C and 3 N, Ti shares edges with 6 Hf and 6 Ti, and corners with 6 Hf.", "The formation energy is relative to hcp Hf, ω-Ti (lower in r²SCAN than its usual form), graphite and N₂ molecules.", "No lower state came from starting with parallel spins."]}, "run_times": {"relaxation_and_ground_state": ["r²SCAN single point, 4 runs (4 atoms): from 6 s (256 k-points, spin-polarised) to 11 s (864 k-points, spin-polarised, light settings) on 4 vCPUs (Intel Xeon), summing to 32 s.", "r²SCAN relaxation, 2 runs (4 atoms, 6 steps): 6 s (864 k-points) and 68 s (5,324 k-points) on 4 vCPUs.", "r²SCAN single point with band energies (4 atoms, 1,323 k-points, bands at 522 k-points): 14 s on 4 vCPUs (AMD EPYC 9R45).", "r²SCAN single point with density of states (4 atoms, 2,916 k-points): 10 s on 4 vCPUs (AMD EPYC 9R45).", "r²SCAN+SOC single point with density of states (4 atoms, 2,916 k-points): 76 s on 4 vCPUs (Intel Xeon Platinum 8259CL).", "Together these used 14 vCPU-minutes."]}}